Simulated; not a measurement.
{"formula": "K3Ge(OH)S3·H2O", "space_group": "P-1", "property": "spin–orbit splittings at the band edges", "method": {"name": "r²SCAN with spin–orbit coupling", "program": "dft", "known_error": "In our tests on 11 semiconductors with no atom heavier than tellurium, r²SCAN's split-off energies were typically 5% under the measured ones (in Carrier and Wei, arXiv:cond-mat/0403409), while its gaps are usually too narrow, and its spin splittings have had only one test against measurement (Sakano et al., arXiv:1205.3005)."}, "notes": ["The bands, and so the gap, were made self-consistent with spin–orbit coupling, with no atom moved.", "The crystal has an inversion, which with time reversal keeps every level twofold, so no band's spins are split.", "Coordinates of k are in the reciprocal axes of the conventional cell.", "The remaining notes are on the crystal's structure and ground state.", "The gap in r²SCAN is typically 20 to 30% too narrow, by our tests."], "values": {"r²SCAN_gap_without_the_coupling_eV": 3.63, "r²SCAN_gap_with_the_coupling_eV": 3.63, "valence_top_at": "zone-boundary point k = (0, 0.5, 0)", "conduction_bottom_at": "Γ", "valence_spin_splitting_meV": 0, "valence_spin_splitting_coefficient_α_eV_Å": 0, "conduction_spin_splitting_meV": 0, "conduction_spin_splitting_coefficient_α_eV_Å": 0}, "measured": ["Measured: band gap 3.7 eV (triclinic)."], "structure": {"cell": {"a": 6.683, "b": 7.471, "c": 10.013, "alpha": 87.54, "beta": 82.14, "gamma": 69.63}, "sites": [["K", "2i", 0.1111, 0.3785, 0.2272], ["K", "2i", 0.2524, 0.7367, 0.4432], ["K", "2i", 0.2597, 0.8573, 0.0594], ["Ge", "2i", 0.3062, 0.1111, 0.7253], ["O", "2i", 0.3997, 0.0032, 0.2915], ["O", "2i", 0.4577, 0.5071, 0.2101], ["H", "2i", 0.3556, 0.0796, 0.3751], ["H", "2i", 0.4365, 0.4328, 0.8279], ["H", "2i", 0.4462, 0.6199, 0.7652], ["S", "2i", 0.1645, 0.8863, 0.7432], ["S", "2i", 0.2293, 0.2967, 0.5506], ["S", "2i", 0.2292, 0.271, 0.9148]], "relaxed_in": "r²SCAN", "starting_structure": "a calculated one from the Materials Project"}, "ground_state": {"method": "r²SCAN", "program": "dft", "energy_above_hull_meV_per_atom": 0, "magnetic_order": "none"}, "notes_on_the_results": {"notes": ["Without the coupling, neither edge is a threefold level that lies clear of the other bands, so no split-off energy is given."]}, "run_times": {"this_property": ["r²SCAN+SOC single point with band energies (24 atoms, 24 k-points, with a search for the band edges over many further k-points): 22 s on 16 vCPUs (AMD EPYC)."]}}